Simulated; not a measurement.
{"formula": "Ca3Co4Ga4", "space_group": "I-43m", "property": "Bader charges", "method": {"name": "r²SCAN, with Bader's analysis of the density", "program": "our DFT code", "known_error": "In our tests on over 100 crystals, our DFT code's and VASP's mean charges of an element differed by 0.01 e in the median, and by about 0.3 e at most, in perchlorates, where our DFT code's match a calculation with all the electrons."}, "notes": ["A Bader charge is not an oxidation state: in a salt it's usually smaller, and in an alloy it also counts how the atoms share the space.", "Our own script averages the atoms' charges, and gives any maximum of the density on a bond between two like atoms of a non-metal or metalloid to those atoms.", "Electrons between the atoms, as in an electride, count as an atom's unless the density has a maximum there.", "The remaining notes are on the crystal's structure and ground state.", "r²SCAN puts the magnetic metals Cr, Fe and Co too low in energy beside many of their compounds, so one that has been made can seem unstable, most of all where that element is among its competing phases.", "r²SCAN can give a metal moments that are too large, or that the real one lacks, and can choose the wrong order."], "caution": "The crystal's structure or ground state is in some doubt; see the notes after the results.", "structure": {"cell": {"a": 7.376}, "sites": [["Ca", "6b", 0, 0.5, 0.5], ["Co", "8c", 0.1168, 0.1168, 0.1168], ["Ga", "8c", 0.301, 0.301, 0.301]], "relaxed_in": "r²SCAN", "starting_structure": "a calculated one, made by putting other elements into a structure from the Materials Project or the Crystallography Open Database and relaxing it with the learned potential PET-OMat"}, "values": {"mean_charges_e": {"Ca": 1.36, "Co": -0.46, "Ga": -0.55}, "mean_basin_volumes_Å3": {"Ca": 14.4, "Co": 15.9, "Ga": 23.4}}, "ground_state": {"method": "r²SCAN", "program": "our DFT code", "energy_above_hull_meV_per_atom": 72, "magnetic_order": "antiferromagnetic"}, "notes_on_the_results": {"notes": ["The remaining notes are on the crystal's structure and ground state.", "In its magnetic order, a distortion strains the crystal by up to 0.9% and shifts atoms by up to 0.07 Å, which is averaged out in the structure that is given."]}, "run_times": {"this_property": ["Our DFT code, r²SCAN single point with Bader charges (11 atoms, 8×8×8 k-mesh, spin-polarised): 2.5 min on 16 vCPUs (Intel Xeon)."]}}